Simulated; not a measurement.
{"formula": "RbPu2F7", "space_group": "Cmmm", "property": "magnetic ground state among collinear orders", "method": {"name": "r²SCAN", "program": "dft", "known_error": "On compounds of Ce, Yb and the actinides in our tests, it told rightly whether a magnet has a net moment or is an antiferromagnet in 29 of 41, and gave moments to 30 of 43 that have no magnetic order."}, "notes": ["The moments are spins alone, and a site's is that within a sphere whose radius is about 0.4 of its atom's shortest bond.", "The values with spin–orbit coupling rest on a further run, with no atom moved and the spins started along c. All the others leave it out. A small change in an actinide's spin doesn't show that the coupling matters little.", "A partly filled 5f shell has several states in r²SCAN, and a calculation can end in one that is up to 0.1 eV per atom above the lowest, with another gap and another ranking of the magnetic orders.", "The moments on plutonium are the spins alone, without the orbital moment, which opposes the spin and is usually as large or larger. The real moments on plutonium, and their order, may be quite different, or they may vanish. With five 5f electrons plutonium's real moment is about 1 μB at most, and with six it is zero, so a larger spin here doesn't mean a larger real moment.", "The fillings of the 5f orbitals in these states weren't compared, so some of the difference between them may not be a coupling of the spins.", "r²SCAN puts the filled 5f levels of plutonium too high and the empty ones too low, so the real gap may be much wider than r²SCAN's, as it was by 1.5 to 2 eV in our tests of three dioxides.", "With spin–orbit coupling a gap in r²SCAN is usually too narrow, so it needn't be nearer the real one than the gap without."], "caution": "Some of these results are doubtful; see the notes after them.", "structure": {"cell": {"a": 7.351, "b": 11.951, "c": 4.542}, "sites": [["Rb", "2a", 0, 0, 0], ["Pu", "4j", 0, 0.3077, 0.5], ["F", "2c", 0.5, 0, 0.5], ["F", "4i", 0, 0.2899, 0], ["F", "8q", 0.1873, 0.1451, 0.5]], "relaxed_in": "r²SCAN", "starting_structure": "a calculated one from the Alexandria database"}, "values": {"magnetic_order": "ferromagnetic", "kind_of_order_is_decided_in_this_method": true, "net_moment_μB_per_formula_unit": 10.0, "magnetisation_T": 0.58, "site_moments_μB": {"Pu": 4.38}, "with_spin_orbit": {"sizes_of_spin_moments_μB": {"Pu": 4.22}, "net_spin_moment_μB_per_formula_unit": 9.7}, "without_it_on_the_same_k_points": {"sizes_of_spin_moments_μB": {"Pu": 4.38}, "net_spin_moment_μB_per_formula_unit": 10.0}, "list_of_orders": [{"order": "spins opposed in all of the Pu–Pu pairs at 3.93 Å, all at 4.54 Å and none at 4.60 Å", "energy_meV_per_magnetic_atom": -3.1}, {"order": "spins opposed in all of the Pu–Pu pairs at 3.93 Å, all at 4.54 Å and all at 4.60 Å", "energy_meV_per_magnetic_atom": -3.1}, {"order": "spins opposed in all of the Pu–Pu pairs at 3.93 Å, none at 4.54 Å and none at 4.60 Å", "energy_meV_per_magnetic_atom": -2.4}, {"order": "spins opposed in all of the Pu–Pu pairs at 3.93 Å, none at 4.54 Å and all at 4.60 Å", "energy_meV_per_magnetic_atom": -2.3}, {"order": "parallel spins", "energy_meV_per_magnetic_atom": 0}]}, "ground_state": {"method": "r²SCAN", "program": "dft", "energy_above_hull_meV_per_atom": 81}, "notes_on_the_results": {"notes": ["By their coarse meshes of k-points, the list's energies can be several meV off.", "The pairs that F bridges at over 140° are Pu–F–Pu at 4.54 Å (169°) and 4.60 Å (180°).", "This is the lowest state found from 12 collinear starts. The list's distances and energies, per Pu, are from rougher runs with fewer k-points, on the structure relaxed from parallel spins. With the two compared states relaxed and with the full k-points, the best other state lies 143 meV per Pu higher. The list leaves out further states, from −1.8 up."]}}